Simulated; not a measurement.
{"formula": "NaEuTiNbO6F", "space_group": "Imma", "property": "orbital make-up of the electronic states", "method": {"name": "r²SCAN, with Löwdin's projections of the states", "program": "our DFT code", "known_error": "In our tests on 61 crystals, our DFT code and VASP agreed within 0.05 eV on a centre and 1 point on a share nine times in ten, but another choice of orbitals often changes a share by 10 to 60% of itself, and typically moves a centre by 0.1 eV, or by 0.3 for an early metal's d and 0.7 for a metal's p."}, "notes": ["Our DFT code projects the states on free atoms' orbitals, made orthogonal by Löwdin's method, and our own script averages over energy, so counts and shares are approximate.", "A shell's centre is the mean energy of the middle 80% of its filled states, over all its element's atoms, and its marks are the means around their 10% and 90% points. Its count includes its share of the bonds, so a formally empty shell has one too.", "What a shell has below the lowest energy that is counted, as in the 2s bands of N, O and F, is left out, so its count can be short.", "Energies are from the valence-band top, and states are counted down to −12 eV. A shell may have gaps between its marks, so its centre is a mean and needn't be a level. Weight in a distant band can pull a mark far out, and the centre too.", "The shares of the highest filled and the lowest empty state are means over any states that are degenerate with them. Those within 0.3 eV can differ, since a flatter band nearby can outweigh that state.", "The rest of the states lies in shells that aren't named, such as most elements' outer s, or in no orbital, as between the atoms. Most metals' empty p shells aren't projected on, so their neighbours' counts and shares take in part of that weight.", "The d shell of Eu is wide enough to take in part of the neighbours' states, so its weight in the filled states can be too high.", "These states are calculated without spin–orbit coupling, which would split Eu 4f.", "The remaining notes are on the crystal's structure and ground state.", "r²SCAN puts Eu's filled 4f levels too high, which narrows the gap of a compound of divalent Eu or closes it, and its volume can be 5% too small. It also binds trivalent Eu too weakly, by about 0.6 eV for each Eu atom beyond its usual error, in our test against measurement.", "Beside the open 4f shell of trivalent Ce, Eu or Yb, the gap in r²SCAN usually opens at the 4f levels, and was 4 to 8 times too narrow in our tests on five oxides.", "r²SCAN can choose the wrong magnetic order, or give one to a crystal that really has none."], "caution": "The crystal's structure or ground state is in some doubt; see the notes after the results.", "values": {"filled_shells": {"Eu 5d": {"electrons_per_atom": 1.0, "centre_eV": -3.54, "lower_mark_eV": -5.3, "upper_mark_eV": -1.1}, "Eu 4f": {"electrons_per_atom": 6.3, "centre_eV": -0.99, "lower_mark_eV": -1.8, "upper_mark_eV": -0.4}, "Ti 3d": {"electrons_per_atom": 1.9, "centre_eV": -3.25, "lower_mark_eV": -4.5, "upper_mark_eV": -1.4}, "Nb 4d": {"electrons_per_atom": 2.5, "centre_eV": -3.62, "lower_mark_eV": -4.7, "upper_mark_eV": -1.7}, "O 2p": {"electrons_per_atom": 4.9, "centre_eV": -2.18, "lower_mark_eV": -4.3, "upper_mark_eV": -0.5}, "F 2p": {"electrons_per_atom": 5.6, "centre_eV": -4.82, "lower_mark_eV": -5.4, "upper_mark_eV": -4.1}}, "shares_within_0.3_eV_of_the_valence_band_top_percent": {"O 2p": 74, "Eu 4f": 22, "F 2p": 1, "Ti 3d": 1, "Nb 4d": 1, "Eu 5d": 1, "the rest": 1}, "shares_within_0.3_eV_of_the_conduction_band_bottom_percent": {"Eu 4f": 76, "O 2p": 20, "F 2p": 1, "the rest": 2}, "shares_of_the_highest_filled_state_percent": {"O 2p": 97, "Eu 5d": 2, "the rest": 1}, "shares_of_the_lowest_empty_state_percent": {"Eu 4f": 89, "O 2p": 9, "the rest": 2}, "other_spins_edge_below_the_valence_band_top_eV": 0.05, "other_spins_edge_above_the_conduction_band_bottom_eV": 2.87, "top_and_bottom_have_opposite_spins": false}, "structure": {"cell": {"a": 7.116, "b": 7.458, "c": 10.211}, "sites": [["Na", "4c", 0.25, 0.25, 0.25], ["Eu", "4a", 0, 0, 0], ["Ti", "4d", 0.25, 0.25, 0.75], ["Nb", "4b", 0, 0, 0.5], ["O", "4e", 0, 0.25, 0.4336], ["O", "4e", 0, 0.25, 0.8284], ["O", "16j", 0.2058, 0.0585, 0.6226], ["F", "4e", 0, 0.25, 0.1272]], "relaxed_in": "r²SCAN", "starting_structure": "a calculated one from the Materials Project"}, "ground_state": {"method": "r²SCAN", "program": "our DFT code", "energy_above_hull_meV_per_atom": 22, "magnetic_order": "ferromagnetic", "kind_of_order_is_decided_in_this_method": false}, "notes_on_the_results": {"notes": ["The remaining notes are on the crystal's structure and ground state.", "Its Eu has a moment of about 6 μB, which marks it as trivalent, or nearly so. The real trivalent ion has no moment in its ground state, since its orbital moment, which is left out here, cancels its spin. r²SCAN also puts its one empty majority-spin 4f level at or just above the Fermi level, which closes any real gap or makes it far too narrow.", "The magnetic order is undecided, since the lowest states are too close to rank with confidence.", "The gap depends on the order: in r²SCAN and on the same k-points, another state, with opposed spins and no net moment, has a gap that is 0.08 eV wider."]}, "run_times": {"this_property": ["Our DFT code, r²SCAN single point with density of states (22 atoms, 5×5×5 k-mesh, 10×10×10 k-mesh for the density of states, spin-polarised): 3.0 min on 16 vCPUs (Intel Xeon)."]}}